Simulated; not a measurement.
{"formula": "Ti2RhZn", "space_group": "P4/mmm", "property": "Bader charges", "method": {"name": "r²SCAN, with Bader's analysis of the density", "program": "our DFT code", "known_error": "In our tests on over 100 crystals, our DFT code's and VASP's mean charges of an element differed by 0.01 e in the median, and by about 0.3 e at most, in perchlorates, where our DFT code's match a calculation with all the electrons."}, "notes": ["A Bader charge is not an oxidation state: in a salt it's usually smaller, and in an alloy it also counts how the atoms share the space.", "Our own script averages the atoms' charges, and gives any maximum of the density on a bond between two like atoms of a non-metal or metalloid to those atoms.", "Electrons between the atoms, as in an electride, count as an atom's unless the density has a maximum there."], "structure": {"cell": {"a": 3.135, "c": 6.098}, "sites": [["Ti", "2g", 0, 0, 0.2454], ["Rh", "1c", 0.5, 0.5, 0], ["Zn", "1d", 0.5, 0.5, 0.5]], "relaxed_in": "r²SCAN", "starting_structure": "a calculated one from the Alexandria database"}, "values": {"mean_charges_e": {"Ti": 1.31, "Rh": -1.63, "Zn": -0.99}, "mean_basin_volumes_Å3": {"Ti": 10.6, "Rh": 21.0, "Zn": 17.8}}, "ground_state": {"method": "r²SCAN", "program": "our DFT code", "energy_above_hull_meV_per_atom": 76, "magnetic_order": "none"}, "run_times": {"this_property": ["Our DFT code, r²SCAN single point with Bader charges (4 atoms, 3,388 k-points): 21 s on 4 vCPUs (AMD EPYC)."]}}